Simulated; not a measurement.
{"material": "Si₀.₉₆₈₇₅Sn₀.₀₃₁₂₅/Si₀.₇₈₁₂₅Ge₀.₂₁₈₇₅ on Si(001)", "family": "junctions of silicon, germanium and tin", "design": {"substrate": "Si", "face": "001", "first": "Si0.96875Sn0.03125", "second": "Si0.78125Ge0.21875"}, "junction": "Si₀.₉₆₈₇₅Sn₀.₀₃₁₂₅/Si₀.₇₈₁₂₅Ge₀.₂₁₈₇₅ on Si(001)", "substrate": "Si", "face": "001", "method": "VASP. Each layer is strained to the substrate's lattice and relaxed in r²SCAN+rVV10. Its band edges are HSE06's, plus the shift that spin–orbit coupling gives the valence edge in r²SCAN. A superlattice of the two, relaxed in r²SCAN, lines them up. An alloy's conduction edge is the centre of its lowest unfolded valley. Its valence edge comes from the centre of its cell's three top levels, split again by the standard three-band formula, with its parents' calculated splitting under this strain and the cell's own strength of spin–orbit coupling.", "check_against_measurements": {"summary": "Against 19 measured junctions on (001), the barrier for holes missed by 0.10 eV on average, which passed narrowly. Most were measured by only one laboratory each, 17 have pure silicon as one side, and only three differ in tin, by up to 10%. The four barriers for electrons all join silicon to alloys with at most 35% germanium, so those in germanium-rich or tin alloys are unchecked, as are junctions of germanium with its tin alloys, the (110) face and the gaps.", "properties": {"barrier for holes": {"bar": "met", "least_change_taken_as_resolved": "0.2 eV"}, "barrier for electrons": {"bar": "missed, with only four measured junctions against the six needed, though those were 0.05 eV off on average", "least_change_taken_as_resolved": "0.2 eV"}}}, "limits": "The atoms are at rest and the interfaces abrupt. Each layer is taken as coherent and uniform, whether or not it could be grown so. This method's gaps are mostly too small, by up to about 0.3 eV in cubic III–V compounds, 0.5 in cubic II–VI ones and 0.9 in ZnO, so it can close a narrow gap that is really open. Against the centre of the top levels in cells of 256 atoms, in r²SCAN without spin–orbit coupling, an alloy's valence edge was mostly within 0.04 eV, but up to 0.12 too low in alloys of very unlike anions, whose highest, partly localised level lay up to 0.18 above it. The small cell also mixes the valleys, so the conduction edge can lie 0.3 eV above the cell's lowest level, and is then uncertain by about 0.1.", "definition": "A barrier is the step in energy that a carrier meets in passing from the first layer into the second, as the mean of the superlattice's two interfaces. For electrons it is the second layer's conduction edge less the first's, and for holes the first layer's valence edge less the second's.", "barriers_eV": {"HSE06": {"electrons": 0.076, "holes": -0.087}, "HSE06 with spin–orbit coupling": {"electrons": 0.076, "holes": -0.09}}, "alignment_as_calculated": "of type II, with electrons in the first layer and holes in the second, whose edges lie 0.88 eV apart, though its smaller barrier is near enough to zero for the method's error to change the type", "first_layer": {"material": "Si0.96875Sn0.03125", "cell": "one special quasirandom structure of 32 atoms", "unstrained_a_by_Vegards_law_A": 5.466, "mean_strain_in_plane_percent": -0.62, "strain_along_growth_axis_percent": 0.43, "mean_tensile_stress_in_plane_GPa": -1.1, "mean_bond_lengths_A": {"Si–Si": 2.351, "Si–Sn": 2.512}, "band_gap_eV": {"HSE06": 1.004, "HSE06 with spin–orbit coupling": 0.971}, "HSE06_valleys_above_conduction_edge_eV": {"Δ": [0.0, 0.0, 0.08], "X": [0.11, 0.11, 0.18], "L": [1.07, 1.07, 1.07, 1.07], "Γ": [2.11]}, "splitting_of_top_two_valence_bands_from_its_parents_under_this_strain_eV": 0.039, "small_cells_own_highest_level_above_the_valence_edge_eV": 0.014, "structure_before_relaxing": {"cell_A": [[7.682, 0.0, 0.0], [0.0, 7.682, 0.0], [0.0, 0.0, 10.996]], "symbols": ["Si", "Si", "Si", "Si", "Si", "Si", "Si", "Si", "Si", "Si", "Si", "Si", "Si", "Si", "Si", "Si", "Si", "Si", "Si", "Si", "Si", "Si", "Si", "Si", "Si", "Si", "Si", "Si", "Si", "Sn", "Si", "Si"], "positions_A": [[0.0, 0.0, 0.687], [1.92, 0.0, 2.062], [1.92, 1.92, 3.436], [0.0, 1.92, 4.811], [0.0, 0.0, 6.185], [1.92, 0.0, 7.56], [1.92, 1.92, 8.934], [0.0, 1.92, 10.309], [0.0, 3.841, 0.687], [1.92, 3.841, 2.062], [1.92, 5.762, 3.436], [0.0, 5.762, 4.811], [0.0, 3.841, 6.185], [1.92, 3.841, 7.56], [1.92, 5.762, 8.934], [0.0, 5.762, 10.309], [3.841, 0.0, 0.687], [5.762, 0.0, 2.062], [5.762, 1.92, 3.436], [3.841, 1.92, 4.811], [3.841, 0.0, 6.185], [5.762, 0.0, 7.56], [5.762, 1.92, 8.934], [3.841, 1.92, 10.309], [3.841, 3.841, 0.687], [5.762, 3.841, 2.062], [5.762, 5.762, 3.436], [3.841, 5.762, 4.811], [3.841, 3.841, 6.185], [5.762, 3.841, 7.56], [5.762, 5.762, 8.934], [3.841, 5.762, 10.309]]}, "structure_after_relaxing": {"cell_A": [[7.682, 0.0, 0.0], [0.0, 7.682, 0.0], [0.0, 0.0, 10.979]], "symbols": ["Si", "Si", "Si", "Si", "Si", "Si", "Si", "Si", "Si", "Si", "Si", "Si", "Si", "Si", "Si", "Si", "Si", "Si", "Si", "Si", "Si", "Si", "Si", "Si", "Si", "Si", "Si", "Si", "Si", "Sn", "Si", "Si"], "positions_A": [[0.02, -0.0, 0.713], [1.92, -0.0, 2.059], [1.92, 1.901, 3.404], [0.018, 1.9, 4.775], [0.002, 0.0, 6.18], [1.92, -0.0, 7.548], [1.92, 1.919, 8.916], [0.02, 1.902, 10.321], [0.0, 3.841, 0.688], [1.92, 3.841, 2.058], [1.92, 5.781, 3.404], [0.018, 5.782, 4.775], [0.114, 3.841, 6.075], [1.92, 3.841, 7.541], [1.92, 5.763, 8.916], [0.02, 5.78, 10.321], [3.821, -0.0, 0.713], [5.762, -0.0, 2.06], [5.762, 1.92, 3.429], [3.823, 1.9, 4.775], [3.839, 0.0, 6.18], [5.762, 0.0, 7.556], [5.762, 1.807, 9.022], [3.821, 1.902, 10.321], [3.841, 3.841, 0.688], [5.762, 3.841, 2.059], [5.762, 5.762, 3.429], [3.823, 5.782, 4.775], [3.727, 3.841, 6.075], [5.762, 3.841, 7.548], [5.762, 5.875, 9.022], [3.821, 5.78, 10.321]]}}, "second_layer": {"material": "Si0.78125Ge0.21875", "cell": "one special quasirandom structure of 32 atoms", "unstrained_a_by_Vegards_law_A": 5.48, "mean_strain_in_plane_percent": -0.88, "strain_along_growth_axis_percent": 0.46, "mean_tensile_stress_in_plane_GPa": -1.4, "mean_bond_lengths_A": {"Ge–Ge": 2.423, "Si–Ge": 2.381, "Si–Si": 2.348}, "band_gap_eV": {"HSE06": 0.992, "HSE06 with spin–orbit coupling": 0.956}, "HSE06_valleys_above_conduction_edge_eV": {"Δ": [0.0, 0.0, 0.11], "X": [0.1, 0.13, 0.2], "L": [0.89, 0.89, 0.89, 0.9], "Γ": [2.12]}, "splitting_of_top_two_valence_bands_from_its_parents_under_this_strain_eV": 0.049, "small_cells_own_highest_level_above_the_valence_edge_eV": -0.003, "structure_before_relaxing": {"cell_A": [[7.682, 0.0, 0.0], [0.0, 7.682, 0.0], [0.0, 0.0, 11.051]], "symbols": ["Si", "Si", "Si", "Si", "Si", "Si", "Si", "Si", "Si", "Si", "Ge", "Si", "Si", "Si", "Ge", "Si", "Si", "Si", "Si", "Si", "Si", "Si", "Si", "Ge", "Ge", "Si", "Si", "Si", "Ge", "Ge", "Ge", "Si"], "positions_A": [[0.0, 0.0, 0.691], [1.92, 0.0, 2.072], [1.92, 1.92, 3.453], [0.0, 1.92, 4.835], [0.0, 0.0, 6.216], [1.92, 0.0, 7.598], [1.92, 1.92, 8.979], [0.0, 1.92, 10.36], [0.0, 3.841, 0.691], [1.92, 3.841, 2.072], [1.92, 5.762, 3.453], [0.0, 5.762, 4.835], [0.0, 3.841, 6.216], [1.92, 3.841, 7.598], [1.92, 5.762, 8.979], [0.0, 5.762, 10.36], [3.841, 0.0, 0.691], [5.762, 0.0, 2.072], [5.762, 1.92, 3.453], [3.841, 1.92, 4.835], [3.841, 0.0, 6.216], [5.762, 0.0, 7.598], [5.762, 1.92, 8.979], [3.841, 1.92, 10.36], [3.841, 3.841, 0.691], [5.762, 3.841, 2.072], [5.762, 5.762, 3.453], [3.841, 5.762, 4.835], [3.841, 3.841, 6.216], [5.762, 3.841, 7.598], [5.762, 5.762, 8.979], [3.841, 5.762, 10.36]]}, "structure_after_relaxing": {"cell_A": [[7.682, 0.0, 0.0], [0.0, 7.682, 0.0], [0.0, 0.0, 11.011]], "symbols": ["Si", "Si", "Si", "Si", "Si", "Si", "Si", "Si", "Si", "Si", "Ge", "Si", "Si", "Si", "Ge", "Si", "Si", "Si", "Si", "Si", "Si", "Si", "Si", "Ge", "Ge", "Si", "Si", "Si", "Ge", "Ge", "Ge", "Si"], "positions_A": [[0.0, 0.01, 0.698], [1.913, 0.023, 2.05], [1.914, 1.909, 3.435], [0.003, 1.913, 4.807], [-0.003, 0.007, 6.183], [1.913, 0.02, 7.54], [1.888, 1.913, 8.923], [0.0, 1.912, 10.326], [-0.004, 3.83, 0.694], [1.893, 3.816, 2.075], [1.911, 5.771, 3.441], [-0.019, 5.769, 4.837], [0.021, 3.836, 6.164], [1.893, 3.822, 7.564], [1.913, 5.768, 8.947], [0.004, 5.768, 10.373], [3.84, -0.013, 0.718], [5.769, 0.0, 2.07], [5.769, 1.913, 3.441], [3.839, 1.894, 4.781], [3.844, 0.011, 6.187], [5.769, 0.025, 7.545], [5.792, 1.89, 8.945], [3.84, 1.89, 10.298], [3.844, 3.853, 0.714], [5.789, 3.84, 2.095], [5.773, 5.768, 3.447], [3.862, 5.789, 4.812], [3.82, 3.832, 6.168], [5.79, 3.819, 7.572], [5.768, 5.797, 8.971], [3.835, 5.787, 10.349]]}}, "superlattice_before_relaxing": {"cell_A": [[7.682, 0.0, 0.0], [0.0, 7.682, 0.0], [0.0, 0.0, 32.984]], "symbols": ["Si", "Si", "Si", "Si", "Si", "Si", "Si", "Si", "Si", "Si", "Si", "Si", "Si", "Si", "Si", "Si", "Si", "Si", "Si", "Si", "Si", "Si", "Si", "Si", "Si", "Si", "Si", "Si", "Si", "Sn", "Si", "Si", "Si", "Si", "Si", "Si", "Si", "Si", "Si", "Si", "Si", "Si", "Si", "Si", "Si", "Si", "Si", "Si", "Si", "Si", "Si", "Si", "Si", "Si", "Si", "Si", "Si", "Si", "Ge", "Si", "Si", "Si", "Ge", "Si", "Si", "Si", "Si", "Si", "Si", "Si", "Si", "Ge", "Ge", "Si", "Si", "Si", "Ge", "Ge", "Ge", "Si", "Si", "Si", "Si", "Si", "Si", "Si", "Ge", "Si", "Si", "Si", "Si", "Si", "Ge", "Si", "Si", "Si"], "positions_A": [[0.02, 0.0, 0.713], [1.92, 0.0, 2.059], [1.92, 1.901, 3.404], [0.018, 1.9, 4.775], [0.002, 0.0, 6.18], [1.92, 0.0, 7.548], [1.92, 1.919, 8.916], [0.02, 1.902, 10.321], [0.0, 3.841, 0.688], [1.92, 3.841, 2.058], [1.92, 5.781, 3.404], [0.018, 5.782, 4.775], [0.114, 3.841, 6.075], [1.92, 3.841, 7.541], [1.92, 5.763, 8.916], [0.02, 5.78, 10.321], [3.821, 0.0, 0.713], [5.762, 0.0, 2.06], [5.762, 1.92, 3.429], [3.823, 1.9, 4.775], [3.839, 0.0, 6.18], [5.762, 0.0, 7.556], [5.762, 1.807, 9.022], [3.821, 1.902, 10.321], [3.841, 3.841, 0.688], [5.762, 3.841, 2.059], [5.762, 5.762, 3.429], [3.823, 5.782, 4.775], [3.727, 3.841, 6.075], [5.762, 3.841, 7.548], [5.762, 5.875, 9.022], [3.821, 5.78, 10.321], [0.02, 0.0, 11.692], [1.92, 0.0, 13.038], [1.92, 1.901, 14.383], [0.018, 1.9, 15.755], [0.0, 3.841, 11.667], [1.92, 3.841, 13.037], [1.92, 5.781, 14.383], [0.018, 5.782, 15.755], [3.821, 0.0, 11.692], [5.762, 0.0, 13.039], [5.762, 1.92, 14.409], [3.823, 1.9, 15.755], [3.841, 3.841, 11.667], [5.762, 3.841, 13.038], [5.762, 5.762, 14.409], [3.823, 5.782, 15.755], [0.0, 0.01, 17.167], [1.913, 0.023, 18.519], [1.914, 1.909, 19.904], [0.003, 1.913, 21.276], [7.679, 0.007, 22.652], [1.913, 0.02, 24.008], [1.888, 1.913, 25.392], [0.0, 1.912, 26.795], [7.678, 3.83, 17.163], [1.893, 3.816, 18.543], [1.911, 5.771, 19.909], [7.663, 5.769, 21.305], [0.021, 3.836, 22.633], [1.893, 3.822, 24.033], [1.913, 5.768, 25.416], [0.004, 5.768, 26.842], [3.84, 7.669, 17.186], [5.769, 0.0, 18.538], [5.769, 1.913, 19.909], [3.839, 1.894, 21.25], [3.844, 0.011, 22.656], [5.769, 0.025, 24.014], [5.792, 1.89, 25.414], [3.84, 1.89, 26.766], [3.844, 3.853, 17.183], [5.789, 3.84, 18.564], [5.773, 5.768, 19.916], [3.862, 5.789, 21.281], [3.82, 3.832, 22.636], [5.79, 3.819, 24.041], [5.768, 5.797, 25.44], [3.835, 5.787, 26.818], [0.0, 0.01, 28.177], [1.913, 0.023, 29.529], [1.914, 1.909, 30.914], [0.003, 1.913, 32.286], [7.678, 3.83, 28.173], [1.893, 3.816, 29.554], [1.911, 5.771, 30.92], [7.663, 5.769, 32.316], [3.84, 7.669, 28.197], [5.769, 0.0, 29.549], [5.769, 1.913, 30.92], [3.839, 1.894, 32.261], [3.844, 3.853, 28.193], [5.789, 3.84, 29.574], [5.773, 5.768, 30.926], [3.862, 5.789, 32.291]]}, "superlattice_after_relaxing": {"cell_A": [[7.682, 0.0, 0.0], [0.0, 7.682, 0.0], [0.0, 0.0, 32.984]], "symbols": ["Si", "Si", "Si", "Si", "Si", "Si", "Si", "Si", "Si", "Si", "Si", "Si", "Si", "Si", "Si", "Si", "Si", "Si", "Si", "Si", "Si", "Si", "Si", "Si", "Si", "Si", "Si", "Si", "Si", "Sn", "Si", "Si", "Si", "Si", "Si", "Si", "Si", "Si", "Si", "Si", "Si", "Si", "Si", "Si", "Si", "Si", "Si", "Si", "Si", "Si", "Si", "Si", "Si", "Si", "Si", "Si", "Si", "Si", "Ge", "Si", "Si", "Si", "Ge", "Si", "Si", "Si", "Si", "Si", "Si", "Si", "Si", "Ge", "Ge", "Si", "Si", "Si", "Ge", "Ge", "Ge", "Si", "Si", "Si", "Si", "Si", "Si", "Si", "Ge", "Si", "Si", "Si", "Si", "Si", "Ge", "Si", "Si", "Si"], "positions_A": [[-0.019, 0.005, 0.683], [1.924, -0.001, 1.996], [1.922, 1.888, 3.38], [0.026, 1.895, 4.77], [0.003, -0.001, 6.18], [1.92, -0.001, 7.551], [1.921, 1.918, 8.918], [0.025, 1.9, 10.328], [-0.008, 3.835, 0.698], [1.921, 3.841, 2.053], [1.922, 5.794, 3.38], [0.023, 5.787, 4.767], [0.118, 3.841, 6.068], [1.92, 3.842, 7.541], [1.921, 5.764, 8.918], [0.026, 5.783, 10.328], [3.86, 0.003, 0.667], [5.758, 0.006, 2.066], [5.759, 1.918, 3.441], [3.815, 1.896, 4.773], [3.837, -0.001, 6.181], [5.761, -0.0, 7.558], [5.761, 1.804, 9.03], [3.815, 1.898, 10.331], [3.849, 3.837, 0.693], [5.76, 3.835, 2.072], [5.76, 5.763, 3.43], [3.817, 5.786, 4.769], [3.722, 3.842, 6.069], [5.761, 3.841, 7.548], [5.761, 5.878, 9.03], [3.815, 5.785, 10.33], [0.034, -0.001, 11.708], [1.915, 0.0, 13.098], [1.917, 1.931, 14.43], [-0.013, 1.929, 15.78], [0.003, 3.842, 11.67], [1.921, 3.841, 13.045], [1.917, 5.751, 14.429], [-0.007, 5.753, 15.787], [3.807, -0.001, 11.718], [5.767, -0.002, 13.034], [5.765, 1.92, 14.393], [3.854, 1.903, 15.76], [3.838, 3.842, 11.67], [5.761, 3.843, 13.032], [5.765, 5.762, 14.403], [3.848, 5.779, 15.767], [-0.009, 0.003, 17.133], [1.916, 0.023, 18.479], [1.914, 1.905, 19.88], [0.006, 1.911, 21.26], [7.681, 0.007, 22.642], [1.912, 0.02, 24.002], [1.887, 1.912, 25.389], [0.003, 1.908, 26.799], [7.671, 3.839, 17.16], [1.898, 3.819, 18.524], [1.916, 5.777, 19.888], [7.665, 5.772, 21.288], [0.023, 3.836, 22.619], [1.892, 3.821, 24.027], [1.912, 5.77, 25.414], [0.007, 5.772, 26.849], [3.851, 7.686, 17.14], [5.767, -0.001, 18.517], [5.77, 1.911, 19.894], [3.837, 1.891, 21.234], [3.844, 0.013, 22.649], [5.771, 0.025, 24.008], [5.795, 1.888, 25.414], [3.838, 1.888, 26.768], [3.852, 3.838, 17.156], [5.784, 3.843, 18.557], [5.768, 5.772, 19.904], [3.861, 5.793, 21.272], [3.818, 3.831, 22.626], [5.793, 3.818, 24.035], [5.769, 5.799, 25.442], [3.834, 5.789, 26.822], [0.004, 0.011, 28.197], [1.917, 0.025, 29.56], [1.916, 1.92, 30.945], [-0.008, 1.92, 32.305], [7.681, 3.828, 28.174], [1.891, 3.814, 29.563], [1.911, 5.76, 30.944], [7.65, 5.76, 32.33], [3.837, 7.67, 28.208], [5.765, 0.001, 29.563], [5.766, 1.921, 30.93], [3.849, 1.927, 32.296], [3.842, 3.852, 28.198], [5.792, 3.837, 29.572], [5.771, 5.758, 30.928], [3.873, 5.753, 32.311]]}, "run_times": ["r²SCAN+rVV10 relaxation of a strained layer in VASP, 2 runs (32 atoms): 949 to 1,111 s each on 16 vCPUs (AMD EPYC, Intel Xeon).", "r²SCAN and HSE06 levels of a strained layer in VASP, 2 runs (32 atoms): 376 to 829 s each on 16 vCPUs (AMD EPYC, Intel Xeon).", "r²SCAN levels of a strained layer, without and with spin–orbit coupling, in VASP, 2 runs (32 atoms): 212 to 353 s each on 16 vCPUs (AMD EPYC, Intel Xeon).", "r²SCAN relaxation of the superlattice in VASP (96 atoms): 484 s on 60 vCPUs (AMD EPYC)."]}